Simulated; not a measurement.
{"formula": "Cu3Au", "space_group": "Pm-3m", "property": "dilute substitutional solute", "of": {"solute": "Si"}, "method": {"name": "r²SCAN supercell, relaxed in a fixed cell and corrected for its strain", "program": "dft", "known_error": "In pure non-magnetic metals, plain r²SCAN missed 22 measured heats of solution by 0.13 eV on average and up to 0.5, 32 changes of volume by 0.6 Å³ and up to 3.8, with transition metals' the worst, and 18 bindings with a vacancy by 0.07 eV and up to 0.2, and all three heats at saturation were 0.3 to 0.7 eV too high; no compound was checked."}, "notes": ["One atom of Si took the place of one of Au or Cu in a supercell of 64 atoms that repeats every 10.6 Å, and the atoms were relaxed in the fixed cell. Each of two unlike sites was calculated.", "The values leave out spin–orbit coupling."], "values": {"replaces": "Au", "heat_of_solution_from_its_element_eV": 0.11, "chemical_potential_of_the_replaced_atom_for_that_heat_from_its_element_eV": -0.17, "heat_of_solution_at_saturation_eV": 0.49, "change_of_volume_Å3_per_solute_atom": -4.6}, "structure": {"cell": {"a": 3.734}, "sites": [["Cu", "3c", 0, 0.5, 0.5], ["Au", "1a", 0, 0, 0]], "relaxed_in": "r²SCAN", "starting_structure": "a measured one from the Crystallography Open Database"}, "ground_state": {"method": "r²SCAN", "program": "dft", "energy_above_hull_meV_per_atom": 0, "magnetic_order": "none"}, "notes_on_the_results": {"notes": ["Its heat of solution on Au is 0.11 eV, counted from Si (space group Fd-3m). That is for the growth of the host that favours the solute most, with a chemical potential, counted from the element at 0 K, of −0.17 eV for Au, in equilibrium with elemental Cu. The heat would be 0.33 eV on Cu, in the growth that favours each. So those differences needn't be site preferences. The Si prefers the site of Au to that of Cu by 0.24 eV where the host is grown poorest in Au, and the site of Au to that of Cu by 0.13 eV where it is poorest in Cu. At saturation the heat on Au is 0.49 eV, with chemical potentials, counted from the elements at 0 K, of −0.29 eV for Si and −0.08 eV for Au, in equilibrium with solid CuAu from the Materials Project and solid Cu₄Si from our own calculations. That heat depends on how stable solid Cu₄Si really is, for which only a predicted structure was used. The higher the heat at saturation, the less dissolves.", "With the Si on Au, relaxing moves the nearest atoms: 12 Cu by 0.07 Å inwards. The Si stays on the site, and as nearest neighbours has 12 Cu at 2.57 Å. By the cell's stress and the host's bulk modulus, each atom of Si would shrink the crystal by 4.6 Å³, or 35% of a mean atom's volume. This state has no moments, and no run started with one on the solute.", "On Cu the Si would change the volume by +1.4 Å³, and has 8 Cu at 2.63 Å and 4 Au at 2.64 Å.", "No site between the atoms was calculated. Each cell was relaxed again after the Si had been pushed 0.3 Å off its place, so that no symmetry could hold it. That gained no more than 0.02 eV. A lower form may still have been missed. Zero-point motion and the entropy of vibrations are left out."]}, "run_times": {"this_property": ["Choice of a supercell: 2 s on 16 vCPUs (Intel Xeon).", "r²SCAN single point, 3 runs (4 atoms, 3,456 k-points): 9 s each on 4 vCPUs (AMD EPYC), summing to 27 s.", "r²SCAN single point, 4 runs (64 atoms): from 22 s (3×3×3 k-mesh, spin-polarised) to 1.8 min (6×6×6 k-mesh) on 16 vCPUs (AMD EPYC), summing to 3.8 min.", "r²SCAN relaxation in a fixed cell, 6 runs (64 atoms, 3×3×3 k-mesh): from 19 s to 2.0 min (both of those: 4 steps) on 16 vCPUs (AMD EPYC), summing to 5.8 min.", "Together these used 2.6 vCPU-hours.", "Its runs, timed or not, include those on the perfect crystal, but not any shared ones behind its elements' energies and its competing phases."]}}